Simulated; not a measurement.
{"formula": "C12H16CoN6O2S2", "space_group": "P-1", "property": "electric field gradients and quadrupole couplings", "method": {"name": "r²SCAN+rVV10", "program": "dft", "known_error": "In our tests on 74 crystals, none a known magnet or with a U, 83 quadrupole couplings lay typically 10% from the measured ones, but small ones can be far off, and in four salts with nearly degenerate d orbitals Fe's Mössbauer splittings were mostly 1.6 to 3 times too large."}, "notes": ["The gradients are for atoms at rest. Vzz is the tensor's principal value of largest size. A coupling is the size of eQVzz/h, for the isotope's tabulated quadrupole moment Q (Stone, IAEA, INDC(NDS)-0833, 2021). A site's number counts its element's sites in the structure's order.", "The gradients are those of the magnetic state, whose order, uneven filling of the orbitals or slight distortion can give a site a gradient or an asymmetry that the structure's symmetry forbids. Where it makes a site's atoms differ, the largest is given. An NQR line leaves out the hyperfine field of that order, which would split it.", "Our tests had no ²H, and no ¹⁴N in a molecule. Where water or a CH₃, NH₃ or NH₄ group turns, a measured coupling is an average, and can be far smaller.", "The remaining notes are on the crystal's structure and ground state.", "Without a U, the gap in r²SCAN+rVV10 of a compound with moments on an open d shell can be several times too narrow.", "r²SCAN+rVV10 can choose the wrong magnetic order, or give one to a crystal that really has none."], "caution": "Some of these results are doubtful; see the notes after them.", "values": {"sites": {"Co": {"Vzz_1e21_V_per_m2": -13.9, "asymmetry": 0.63, "Vzz_axis": "at 58° to its shortest bond (to N)", "isotope": "59Co", "quadrupole_coupling_size_MHz": 142, "highest_NQR_line_MHz": 29.1}, "C1": {"Vzz_1e21_V_per_m2": 2.88, "asymmetry": 0.86}, "C2": {"Vzz_1e21_V_per_m2": -3.19, "asymmetry": 0.08}, "C3": {"Vzz_1e21_V_per_m2": 3.25, "asymmetry": 0.68}, "C4": {"Vzz_1e21_V_per_m2": 2.73, "asymmetry": 0.77}, "C5": {"Vzz_1e21_V_per_m2": 3.18, "asymmetry": 0.56}, "C6": {"Vzz_1e21_V_per_m2": 0.98, "asymmetry": 0.3}, "O": {"Vzz_1e21_V_per_m2": -14.1, "asymmetry": 0.63, "isotope": "17O", "quadrupole_coupling_size_MHz": 8.74, "highest_NQR_line_MHz": 2.46}, "N1": {"Vzz_1e21_V_per_m2": -3.07, "asymmetry": 0.09, "isotope": "14N", "quadrupole_coupling_size_MHz": 1.52, "highest_NQR_line_MHz": 1.17}, "N2": {"Vzz_1e21_V_per_m2": -8.21, "asymmetry": 0.47, "isotope": "14N", "quadrupole_coupling_size_MHz": 4.06, "highest_NQR_line_MHz": 3.52}, "N3": {"Vzz_1e21_V_per_m2": -9.2, "asymmetry": 0.37, "isotope": "14N", "quadrupole_coupling_size_MHz": 4.55, "highest_NQR_line_MHz": 3.83}, "H1": {"Vzz_1e21_V_per_m2": 2.77, "asymmetry": 0.06, "isotope": "2H", "quadrupole_coupling_size_MHz": 0.192, "highest_NQR_line_MHz": 0.147}, "H2": {"Vzz_1e21_V_per_m2": 2.73, "asymmetry": 0.06, "isotope": "2H", "quadrupole_coupling_size_MHz": 0.189, "highest_NQR_line_MHz": 0.144}, "H3": {"Vzz_1e21_V_per_m2": 2.8, "asymmetry": 0.04, "isotope": "2H", "quadrupole_coupling_size_MHz": 0.193, "highest_NQR_line_MHz": 0.147}, "H4": {"Vzz_1e21_V_per_m2": 3.03, "asymmetry": 0.16, "isotope": "2H", "quadrupole_coupling_size_MHz": 0.209, "highest_NQR_line_MHz": 0.165}, "H5": {"Vzz_1e21_V_per_m2": 2.82, "asymmetry": 0.09, "isotope": "2H", "quadrupole_coupling_size_MHz": 0.195, "highest_NQR_line_MHz": 0.151}, "H6": {"Vzz_1e21_V_per_m2": 2.8, "asymmetry": 0.04, "isotope": "2H", "quadrupole_coupling_size_MHz": 0.193, "highest_NQR_line_MHz": 0.147}, "H7": {"Vzz_1e21_V_per_m2": 3.57, "asymmetry": 0.14, "isotope": "2H", "quadrupole_coupling_size_MHz": 0.246, "highest_NQR_line_MHz": 0.193}, "H8": {"Vzz_1e21_V_per_m2": 2.76, "asymmetry": 0.03, "isotope": "2H", "quadrupole_coupling_size_MHz": 0.191, "highest_NQR_line_MHz": 0.144}, "S": {"Vzz_1e21_V_per_m2": 21.4, "asymmetry": 0.09, "isotope": "33S", "quadrupole_coupling_size_MHz": 35.8, "highest_NQR_line_MHz": 17.9}}}, "structure": {"cell": {"a": 6.784, "b": 7.871, "c": 9.066, "alpha": 109.25, "beta": 111.58, "gamma": 98.94}, "sites": [["Co", "1a", 0, 0, 0], ["C", "2i", 0.1017, 0.309, 0.8837], ["C", "2i", 0.1167, 0.8031, 0.6885], ["C", "2i", 0.1918, 0.4889, 0.9004], ["C", "2i", 0.3128, 0.4071, 0.1769], ["C", "2i", 0.4089, 0.5869, 0.194], ["C", "2i", 0.4192, 0.2603, 0.6346], ["O", "2i", 0.3023, 0.9804, 0.1535], ["N", "2i", 0.0381, 0.8613, 0.783], ["N", "2i", 0.1597, 0.2698, 0.0236], ["N", "2i", 0.3431, 0.6269, 0.0541], ["H", "2i", -0.0206, 0.1964, 0.7589], ["H", "2i", 0.1398, 0.5222, 0.7877], ["H", "2i", 0.2868, 0.1821, 0.6507], ["H", "2i", 0.3407, 0.8643, 0.1074], ["H", "2i", 0.3579, 0.3741, 0.2896], ["H", "2i", 0.3453, 0.3176, 0.5409], ["H", "2i", 0.4426, 0.0816, 0.2404], ["H", "2i", 0.4937, 0.158, 0.5799], ["S", "2i", 0.2234, 0.7206, 0.5567]], "relaxed_in": "r²SCAN+rVV10", "starting_structure": "a measured one from the Crystallography Open Database"}, "ground_state": {"method": "r²SCAN+rVV10", "program": "dft", "energy_above_hull_meV_per_atom": 208, "magnetic_order": "ferromagnetic", "kind_of_order_is_decided_in_this_method": false}, "notes_on_the_results": {"notes": ["By Löwdin's projections, Co's d orbitals hold 7.22 electrons, and dxy + dx²−y² − (dxz + dyz)/2 − dz² is −0.51, with z along the axis of Vzz. These counts move charge from anions to cations, so they compare only between sites with like neighbours, and to about 0.03 electron. A positive imbalance makes Vzz more positive, but uneven p orbitals, which aren't counted, often outweigh it.", "Where the asymmetry is near 1, Vzz's sign and axis say little.", "The remaining notes are on the crystal's structure and ground state.", "Its volume ends 7% smaller than in the measured structure from which it began. The calculation leaves out thermal and zero-point expansion.", "The magnetic order is undecided, since the lowest states are too close to rank with confidence.", "With one of its ions in another spin state, the crystal lies lower than in the state to which the values belong."]}, "run_times": {"this_property": ["r²SCAN+rVV10 single point with electric field gradients (39 atoms, 96 k-points, spin-polarised): 80 s on 16 vCPUs (Intel Xeon).", "r²SCAN+rVV10 single point (39 atoms, 96 k-points, spin-polarised): 88 s on 16 vCPUs (AMD EPYC).", "Together these used 45 vCPU-minutes."]}}